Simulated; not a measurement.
{"formula": "TiV4Si3", "space_group": "I4/mcm", "property": "plasma frequency and Fermi velocity", "method": {"name": "r²SCAN", "program": "The DFT code and BoltzTraP2 26.3.1", "known_error": "In our tests on 28 metals, its plasma frequencies missed the measured ones by 13% in the median and were mostly too high, most of all in the magnets Fe and FeSn, at 1.7 and 2.6 times the measured."}, "notes": ["BoltzTraP2 interpolated the bands from 1076 irreducible k-points. The sums over the Fermi surface are at 300 K, without spin–orbit coupling. The plasma frequency is Drude's, unscreened. All electrons are taken to have one mean free path λ, which isn't calculated. Correlations that make electrons heavier are left out.", "These are the figures of the magnetic order that is given, and can change much with that order."], "caution": "The crystal's structure or ground state is in some doubt; see the notes after the results.", "structure": {"cell": {"a": 9.53, "c": 4.706}, "sites": [["Ti", "4b", 0, 0.5, 0.25], ["V", "16k", 0.0732, 0.2209, 0], ["Si", "4a", 0, 0, 0.25], ["Si", "8h", 0.1699, 0.6699, 0]], "relaxed_in": "r²SCAN", "starting_structure": "a calculated one from the Materials Project"}, "values": {"plasma_frequency_eV": 2.44, "rms_fermi_velocity_1e5_m_per_s": 2.08, "resistivity_times_mean_free_path_1e-16_ohm_m2": 18.7, "lowest_plasma_frequency_eV": 1.9, "highest_plasma_frequency_eV": 3.26, "resistivity_times_mean_free_path_along_best_axis_1e-16_ohm_m2": 11.9, "resistivity_times_mean_free_path_along_worst_axis_1e-16_ohm_m2": 26.3}, "ground_state": {"method": "r²SCAN", "program": "dft", "energy_above_hull_meV_per_atom": 91, "magnetic_order": "antiferromagnetic"}, "notes_on_the_results": {"notes": ["The plasma frequency is 1.90 eV in the ab plane and 3.26 along c, with a root mean square of 2.44. On their own k-mesh, these sums have 0.70 states per eV and atom at the Fermi level.", "The resistivity times λ is 26.3 × 10⁻¹⁶ Ω m² in the ab plane and 11.9 along c, with a harmonic mean of 18.7.", "The remaining notes are on the crystal's structure and ground state.", "DFT often gives a metal weak moments that the real one lacks, so this one's may not be real."]}, "run_times": {"this_property": ["r²SCAN single point with band energies, 8 runs (16 atoms, 648 k-points, spin-polarised): from 37 s (bands at 56 k-points) to 2.9 min (bands at 538 k-points) on 16 vCPUs (Intel Xeon), summing to 13 min.", "BoltzTraP2, band interpolation and Boltzmann transport, 4 runs (16 atoms, 18 bands): from 5 s (56 irreducible k-points) to 12 s (1,076 irreducible k-points) on 4 vCPUs (AMD EPYC), summing to 32 s.", "Together these used 3.5 vCPU-hours."]}}